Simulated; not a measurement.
{"film": "amorphous In–Ga oxide (In:Ga = 2:1)", "defect": "one added H", "method": "Plane-wave PAW DFT in VASP 6.6.1, with the potentials In_d, Ga_d_GW, Zn, O and H, at 450 eV, in a periodic amorphous cell of about 72 metal atoms, made self-consistent at the one k-point (¼, ¼, ¼). Each run begins with a rough one in PBEsol, which in a charged cell gives a BRMIX warning, as it starts from neutral atoms. Every run is a single point at a structure that r²SCAN relaxed in our DFT code, in a cell that a learned potential had quenched. A defect's structure is a minimum from a search about one site. It needn't be the lowest there, nor its charge the stable one. The cell has one defect for about 100 O, and a uniform background cancels any charge. Its O are matched to the perfect film's by the least movement, which also names any vacant site, and a distance from the defect is from the nearest of that site and its H. r²SCAN and LAK are meta-GGAs, and HSE06 is a screened hybrid. A shift is a core electron's binding energy, as XPS sees it, less its element's mean in the perfect cell. An initial-state shift has no hole, and is that of the depth of r²SCAN's 1s level, for the metals too. A shift with the hole comes from the cost in total energy of taking an electron from one atom's O 1s, In 3d, Ga 2p or Zn 2p shell and out of the cell, while the valence electrons relax, without spin, and the atoms and the other core electrons are held. That cost less the 1s level's depth is set against its mean over eight O, or two atoms of that metal, drawn at random from the perfect cell, and the difference is added to the initial-state shift. A defect's cell is aligned with the perfect one on the levels of the half of the atoms that lie furthest from the defect. The atoms described are any hydroxyl's O, the nearest metal to any H on metal and, where electrons are trapped, the nearby metal or pair of metals whose spheres gain most s electrons in r²SCAN. Beside an H, those must also match the metals that hold the electrons in our DFT code. If that leaves no O or no metal, the most changed one is added, which is that within 4 Å whose 1s level the defect moves most, up or down. In, Ga and Zn count as bonded to O within 2.65, 2.35 and 2.5 Å, and to H within 2.45, 2.2 and 2.25, and H to O within 1.3.", "film's_making": "The film is modelled by 8 cubic, periodic and stoichiometric cells of 180 atoms, with no surface and no hydrogen of their own. A learned potential cooled each from a melt, at 10 K/ps from 1,900 to 700 K, at no pressure. r²SCAN relaxed the cells to zero pressure, though a cube keeps a shear stress of about 1 GPa, and aged them: it put a vacancy (neutral, and +2) or a proton at each O, or a hydride beside each metal atom, relaxed, undid that and relaxed again, and kept any form that was over 0.04 eV lower with no O–O or metal–metal bond. A wider search can still find lower ones. A sputtered or ALD film isn't made so, and its structure may differ.", "known_errors": "An initial-state shift can have the wrong sign beside a defect: in our first 450 or so defects, r²SCAN's hole added 0.4 to 1.0 eV at a hydroxyl, and took 0.3 to 1.0 eV from a metal with trapped electrons, 0.2 ± 0.1 from a hydride's metal and 0.1 ± 0.2 from an O beside a vacancy. Beside a charged defect that was alone, with no free carriers, the shifts would be roughly 0.2 eV higher for each positive charge and lower for each negative one, which can be 100% of them, and that isn't added. The few drawn atoms leave the zero of the shifts with a hole unsure by about 0.04 eV, or 8% of a shift of 0.5 eV. In five defects' cells, a cutoff of 600 eV or four k-points moved r²SCAN's shifts by at most 0.01 eV, or 2% of their mean size. Between gases, such shifts were within about 5% of those of PySCF with all electrons, though each metal had only two or three gases. No larger cell was tried, and no second code has repeated a film.", "lab_check": "Against hydroxyls' measured O 1s shifts in eight crystalline hydroxides and oxyhydroxides, r²SCAN's were 14% (0.16 eV) off on average, mostly too small, which passes our bar of 25%. LAK's and HSE06's were 12% off. In amorphous InGaZnO₄, ZnGa₂O₄ and ZnAl₂O₄, seven separations of O 1s from a metal's line, less the same in that metal's own oxide, were 92% (0.23 eV) off in r²SCAN, which misses that bar, though the sources themselves scatter by 0.1 to 0.3 eV. The shifts of metal–metal bonds in GaSe and InSe had the right sign and were 33% too small, but are too few for a test. No shift at a vacancy or a hydride was checked.", "series": "XPS shifts: added H atoms in amorphous In–Ga oxide (In:Ga = 2:1)", "cell": {"name": "cell 5, site 160", "atoms_with_no_defect": "In48 Ga24 O108", "side_Å": 13.2, "film's_density_g/cm³": 6.44}, "charge": "+1", "hydrogen_is": "a hydroxyl", "atoms_within_4_Å_of_the_defect_or_described_below,_by_their_numbers_in_this_cell,_xyz_in_Å": "H 180: 0.00 0.00 0.00; O 157: -0.83 -0.52 0.08; O 115: 1.18 1.39 0.03; Ga 57: -0.84 -1.25 1.87; O 80: 1.03 -1.32 1.90; In 26: -2.29 0.66 -1.09; Ga 49: -0.01 2.79 0.50; Ga 61: 2.18 1.01 -1.54; O 73: -1.70 2.28 0.22; O 110: 2.02 -0.73 -2.14; In 24: 2.52 0.23 1.70; Ga 64: -1.49 -2.55 -0.89; O 135: -1.64 0.60 2.67; O 173: -2.30 -1.29 -1.98; O 121: -1.13 1.84 -2.60; O 160: 0.15 -3.04 -1.54; O 118: -1.78 -2.76 0.93; O 102: 3.79 -0.63 0.20; O 74: 0.23 3.20 2.31", "atoms": [{"line": "O 1s of atom 157", "is": "a hydroxyl's O", "neighbours_(and_how_many_O_each_metal_has)": "Ga at 1.93 Å (5 O), In at 2.21 Å (6 O), Ga at 2.34 Å (5 O); H at 0.983 Å", "from_the_defect_Å": 0.98, "in_the_perfect_film": "Ga at 1.80 Å (4 O), Ga at 1.92 Å (5 O), In at 2.16 Å (6 O)", "moved_from_there_Å": 0.72, "initial-state_shift_in_r²SCAN_eV": 0.69, "of_which_the_change_from_the_perfect_film_eV": 1.03, "shift_with_the_hole_eV": {"r²SCAN": 1.44, "LAK": 1.56, "HSE06": 1.46}}, {"line": "Ga 2p of atom 64", "is": "the most changed metal within 4 Å", "neighbours": "O at 1.83, 1.86, 1.86, 2.02 and 2.34 Å; nearest metal In at 3.11 Å", "from_the_defect_Å": 3.08, "in_the_perfect_film": "O at 1.85, 1.87, 1.92, 1.92 and 2.24 Å; nearest metal In at 3.17 Å", "moved_from_there_Å": 0.16, "initial-state_shift_in_r²SCAN_eV": 0.18, "of_which_the_change_from_the_perfect_film_eV": 0.52, "shift_with_the_hole_eV": {"r²SCAN": 0.23, "LAK": 0.24, "HSE06": 0.22}}], "other_atoms_within_4_Å": {"columns": "the atom (and its neighbours), its distance from the defect in Å, its initial-state shift in r²SCAN, and the change in that from the perfect film, in eV", "rows": ["O 115 (InGa2) 1.82 0.56 0.27", "Ga 57 (5 O, was 4 O) 2.40 0.38 0.35", "O 80 (InGa2) 2.54 0.05 0.04", "In 26 (6 O) 2.62 -0.01 0.04", "Ga 49 (4 O) 2.83 0.25 0.13", "Ga 61 (4 O) 2.85 0.30 0.06", "O 73 (In2Ga) 2.86 -0.47 -0.04", "O 110 (In2Ga) 3.03 0.25 0.05", "In 24 (6 O) 3.05 0.02 0.14", "O 135 (In3Ga) 3.20 0.49 -0.18", "O 173 (In2Ga) 3.30 0.09 0.36", "O 121 (In2Ga) 3.38 0.13 0.08", "O 160 (InGa2) 3.41 0.19 0.26", "O 118 (Ga3, was InGa2) 3.42 0.52 0.79", "O 102 (In4) 3.85 -0.02 0.06", "O 74 (In3Ga) 3.96 0.60 0.04"]}, "initial-state_shifts_in_r²SCAN_of_the_cell's_107_O_other_than_a_hydroxyl's": {"mean_change_from_the_perfect_film_of_the_11_within_4_Å_eV": 0.16, "greatest_eV": {"here": 1.06, "at_the_same_sites_in_the_perfect_film": 0.93}, "number_over_+0.8_eV": {"here": 5, "at_the_same_sites_in_the_perfect_film": 5}}, "rough_addition_to_the_shifts_beside_the_defect_if_it_were_alone,_with_no_background_or_free_carriers,_as_a_point_charge_in_the_film's_calculated_static_permittivity_eV": 0.17, "mean_seconds_for_one_hole_on_16_vCPUs,_with_the_last_two_starting_from_r²SCAN's_orbitals": {"the start in PBEsol": 220, "r²SCAN": 316, "LAK": 406, "HSE06": 1958}, "run_times": ["r²SCAN ground state, with core levels and field gradients, in VASP, 2 runs (180 to 181 atoms): 672 to 953 s each on 16 vCPUs (AMD EPYC, Intel Xeon).", "single points with a core hole in r²SCAN, then LAK, then HSE06, in VASP, 2 runs (181 atoms): 2,610 to 3,195 s each on 16 vCPUs (AMD EPYC, Intel Xeon).", "LAK ground state, with core levels and field gradients, in VASP (181 atoms): 759 s on 16 vCPUs (AMD EPYC).", "HSE06 ground state, with core levels and field gradients, in VASP (181 atoms): 3,776 s on 16 vCPUs (AMD EPYC)."]}